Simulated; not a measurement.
{"formula": "Ba3In2NpO9", "space_group": "P-3m1", "property": "relaxed structure and formation energy", "method": {"name": "r²SCAN+U (U = 1 eV on Np)", "program": "dft", "known_error": "On 18 oxides and halides of Np and Pu in our tests, each left out of the fit of its elements' energies, it missed measured formation enthalpies by 0.04 eV per atom on average, but, partly against estimated enthalpies, it put some halides 0.05 to 0.27 too low."}, "notes": ["A learned potential took the relaxation's first steps, and DFT finished it. No distortion of lower symmetry was looked for, except any that an order of spins or orbitals brings, so the crystal may be unstable against one.", "The values with spin–orbit coupling rest on a further run, with no atom moved and the spins started along c. All the others leave it out.", "The hull is built from a list of measured and predicted phases of these elements, in the same method. Most of those were relaxed by a learned potential and then loosely by DFT, which in a few left the potential's cell as it was.", "The energies of the metals with a U, and of O₂, F₂ and Cl₂, each have a shift that is fitted to measured formation enthalpies.", "A label such as Ba1 counts that element's sites, in the structure's order.", "The formation energy is relative to bcc Ba, tetragonal In, Np's fitted energy and O₂'s fitted energy.", "Our list of phases has no other structure of this formula, so none was compared.", "The moments on neptunium are the spins alone, without the orbital moment, which opposes the spin and is usually as large or larger. The real moments on neptunium, and their order, may be quite different, or they may vanish.", "Neptunium has no stable isotope, so this crystal is radioactive.", "Its gap is called direct or indirect in the zone of the magnetic cell, which is twice as large as the crystal's primitive cell and folds its bands.", "The formation energy isn't corrected for spin–orbit coupling.", "In our tests on NpO₂ and PuO₂, the gap in r²SCAN+U was 0.9 to 1.4 eV too narrow (against the measured gaps in McCleskey et al., J. Appl. Phys. 113, 013515, 2013).", "With spin–orbit coupling a gap in r²SCAN+U is usually too narrow, so it needn't be nearer the real one than the gap without.", "r²SCAN+U can choose the wrong magnetic order, or give one to a crystal that really has none."], "caution": "Some of these results are doubtful; see the notes after them.", "values": {"formation_energy_eV_per_atom": -2.8, "energy_above_hull_meV_per_atom": 0, "band_gap_eV": 2.23, "gap_is_direct": false, "least_direct_gap_eV": 2.27, "density_g_per_cm3": 7.37, "volume_Å3_per_atom": 15.36, "magnetic_order": "antiferromagnetic", "kind_of_order_is_decided_in_this_method": true, "net_moment_μB_per_formula_unit": 0.0, "band_gap_with_spin_orbit_eV": 2.02, "dimensions_of_bonding": 3, "is_polar": false, "nearest_neighbours_Å": {"Np–O": 2.06, "In–O": 2.1, "Ba–O": 2.84}, "neighbours": {"Ba1": "12 O (6 at 3.00 and 6 at 3.02 Å) [BaO₁₂ cuboctahedron]", "Ba2": "12 O (3 at 2.84, 6 at 3.01 and 3 at 3.17 Å) [BaO₁₂ cuboctahedron]", "In": "6 O (3 at 2.10 and 3 at 2.21 Å) [InO₆ octahedron]", "Np": "6 O at 2.06 Å [NpO₆ octahedron]", "O1": "2 In at 2.10 Å (180° apart) and 4 Ba (2 at 2.84 and 2 at 3.00 Å)", "O2": "1 Np at 2.06 Å, 1 In at 2.21 Å and 4 Ba (2 at 3.01, 1 at 3.02 and 1 at 3.17 Å)"}, "shortest_distances_of_other_pairs_Å": {"Ba–In": 3.44, "Ba–Np": 3.69}, "lowest_mixture_of_other_formulas": [{"formula": "Ba3NpO6", "space_group": "P2_1/c", "share_of_atoms": 0.667, "formation_energy_eV_per_atom": -3.19, "structure_is_from": "our own calculations"}, {"formula": "In2O3", "space_group": "Ia-3", "share_of_atoms": 0.333, "formation_energy_eV_per_atom": -1.94, "structure_is_from": "the Materials Project"}], "energy_above_that_mixture_meV_per_atom": -27}, "structure": {"cell": {"a": 6.002, "c": 7.383}, "sites": [["Ba", "1a", 0, 0, 0], ["Ba", "2d", "1/3", "2/3", 0.3053], ["In", "2d", "1/3", "2/3", 0.8389], ["Np", "1b", 0, 0, 0.5], ["O", "3e", 0.5, 0, 0], ["O", "6i", 0.1621, 0.8379, 0.6611]], "relaxed_in": "r²SCAN+U (U = 1 eV on Np)", "before_relaxation": {"source": "a calculated one from the Alexandria database", "space_group": "P-3m1", "cell": {"a": 6.074, "c": 7.467}, "sites": [["Ba", "1a", 0, 0, 0], ["Ba", "2d", "1/3", "2/3", 0.3043], ["In", "2d", "1/3", "2/3", 0.8382], ["Np", "1b", 0, 0, 0.5], ["O", "3e", 0.5, 0, 0], ["O", "6i", 0.1612, 0.8388, 0.6604]]}}, "notes_on_the_results": {"notes": ["Through its 12 O, Ba1 shares faces with 6 Ba, 6 In and 2 Np, and corners with 12 Ba. Through its 12 O, Ba2 shares faces with 6 Ba, 5 In and 3 Np, and corners with 12 Ba. Through its 6 O, In shares faces with 8 Ba, and corners with 3 In (In–O–In 180°) and 3 Np. Through its 6 O, Np shares faces with 8 Ba, and corners with 6 In.", "Occupations of the f shells' natural orbitals, out of 1 for each spin, with U = 1 eV on Np: Np, majority 1.00, 0.36 × 3, 0.14 × 3 and minority 0.26 × 3, 0.14 × 2, 0.13, 0.00. These 5f orbitals are found without spin–orbit coupling, which would mix them, so the real states are combinations of them.", "The electrons with a U may settle in several states, and this is the lowest that a search found in this cell."]}, "run_times": {"relaxation_and_ground_state": ["The learned potential PET-OMat, first guess at the structure, which DFT may not use (15 atoms): 11 s on 4 vCPUs (AMD EPYC).", "r²SCAN+U single point, 9 runs: from 9 s (15 atoms, 36 k-points, light settings) to 60 s (30 atoms, 12 k-points, spin-polarised, light settings) on 4 vCPUs (Intel Xeon), summing to 5.5 min.", "r²SCAN+U single point, 4 runs (spin-polarised): from 14 s (30 atoms, 18 k-points, light settings) to 34 s (30 atoms, 72 k-points) on 16 vCPUs, summing to 80 s.", "r²SCAN+U search for the lowest filling of the orbitals, 2 runs (spin-polarised, light settings): 63 s (30 atoms, 8 k-points) and 3.2 min (15 atoms, 18 k-points) on 4 vCPUs (Intel Xeon).", "r²SCAN+U relaxation (15 atoms, 36 k-points, spin-polarised, 5 steps): 75 s on 4 vCPUs (Intel Xeon).", "r²SCAN+U single point with band energies, 3 runs (30 atoms, spin-polarised): from 23 s (18 k-points, bands at 12 k-points) to 3.1 min (72 k-points, bands at 72 k-points) on 16 vCPUs, summing to 6.0 min.", "r²SCAN+U+SOC single point with band energies, 2 runs (30 atoms, 18 k-points): 2.5 min (bands at 12 k-points) and 58 min (with a search for the band edges over many further k-points) on 16 vCPUs.", "Together these used 19 vCPU-hours."]}}